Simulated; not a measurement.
{"formula": "CaMgCu", "space_group": "Cmcm", "property": "relaxed structure and formation energy", "method": {"name": "r²SCAN", "program": "dft", "known_error": "On alloys and other crystals with few anions or none in our tests, it missed measured formation enthalpies by 0.05 eV per atom and volumes by 1.5% on average. Its competing phases and elements may have used any of our builds. Put on one zero, their energies agreed within 0.13 meV per atom in nine of ten, but about one magnetic run in fifty ended in another state."}, "notes": ["A learned potential took the relaxation's first steps, and DFT finished it. No distortion of lower symmetry was looked for, except any that an order of spins or orbitals brings, so the crystal may be unstable against one.", "The hull is built from a list of measured and predicted phases of these elements, in the same method. Most of those were relaxed by a learned potential and then loosely by DFT, which in a few left the potential's cell as it was.", "In our tests the cohesive energies of 22 transition metals missed by 0.4 eV per atom on average, and a compound carries its elements' errors in proportion.", "The states at the Fermi level are averaged over about 0.1 eV.", "The formation energy is relative to fcc Ca, hcp Mg and fcc Cu."], "structure": {"cell": {"a": 4.314, "b": 10.667, "c": 5.943}, "sites": [["Ca", "4c", 0, 0.2933, 0.25], ["Mg", "4a", 0, 0, 0], ["Cu", "4c", 0, 0.5797, 0.25]], "relaxed_in": "r²SCAN", "before_relaxation": {"source": "a calculated one from the Alexandria database", "space_group": "Cmcm", "cell": {"a": 4.404, "b": 10.635, "c": 5.905}, "sites": [["Ca", "4c", 0, 0.2938, 0.25], ["Mg", "4a", 0, 0, 0], ["Cu", "4c", 0, 0.5817, 0.25]]}}, "values": {"formation_energy_eV_per_atom": -0.089, "energy_above_hull_meV_per_atom": 32, "cohesive_energy_eV_per_atom": 2.65, "band_gap_eV": 0.0, "states_at_fermi_level_per_eV_per_atom": 0.51, "unenhanced_sommerfeld_coefficient_mJ_per_K2_per_mol_of_atoms": 1.21, "density_g_per_cm3": 3.11, "volume_Å3_per_atom": 22.79, "magnetic_order": "none", "dimensions_of_bonding": 3, "is_polar": false, "nearest_neighbours_Å": {"Mg–Cu": 2.75, "Ca–Cu": 3.06}, "neighbours": {"Ca": "5 Cu (1 at 3.06, 2 at 3.14 and 2 at 3.27 Å), 6 Mg (4 at 3.42 and 2 at 3.46 Å) and 4 Ca at 3.79 Å", "Mg": "4 Cu at 2.75 Å, 2 Mg at 2.97 Å and 6 Ca (4 at 3.42 and 2 at 3.46 Å)", "Cu": "4 Mg at 2.75 Å and 5 Ca (1 at 3.06, 2 at 3.14 and 2 at 3.27 Å)"}, "shortest_distances_of_other_pairs_Å": {"Cu–Cu": 3.42}, "lowest_mixture_of_other_formulas": [{"formula": "CaMg2", "space_group": "P6_3/mmc", "share_of_atoms": 0.5, "formation_energy_eV_per_atom": -0.131, "structure_is_from": "the Materials Project"}, {"formula": "CaCu5", "space_group": "P6/mmm", "share_of_atoms": 0.25, "formation_energy_eV_per_atom": -0.115, "structure_is_from": "the Materials Project"}, {"formula": "CaCu", "space_group": "P2_1/m", "share_of_atoms": 0.25, "formation_energy_eV_per_atom": -0.108, "structure_is_from": "the Materials Project"}], "energy_above_that_mixture_meV_per_atom": 32}, "notes_on_the_results": {"notes": ["Another structure of this formula, one from Alexandria in space group Pnma, lies 15 meV per atom below the crystal. That structure has a formation energy of −0.104 eV per atom and 22.7 Å³ per atom, and is listed with 12 atoms in its primitive cell. On its own mesh of k-points, that structure's gap is zero in r²SCAN.", "No lower state came from starting with parallel spins."]}, "run_times": {"relaxation_and_ground_state": ["The learned potential PET-MAD, first guess at the structure, which DFT may not use (6 atoms): 15 s on 4 vCPUs (AMD EPYC).", "r²SCAN single point, 5 runs (6 atoms): from 16 s (240 k-points, light settings) to 33 s (240 k-points, spin-polarised, light settings) on 4 vCPUs (Intel Xeon), summing to 1.8 min.", "r²SCAN relaxation (6 atoms, 300 k-points, 4 steps): 20 s on 4 vCPUs (Intel Xeon).", "r²SCAN relaxation (6 atoms, 672 k-points, 4 steps): 11 s on 16 vCPUs (Intel Xeon).", "r²SCAN single point with band energies (6 atoms, 320 k-points, bands at 284 k-points): 6 s on 16 vCPUs (Intel Xeon).", "Together these used 14 vCPU-minutes."]}}